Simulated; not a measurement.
{"formula": "LiAg2IrCl8", "space_group": "P2/m", "property": "magnetic ground state among collinear orders", "method": {"name": "r²SCAN+rVV10", "program": "The DFT code, and the DFT code for spin–orbit coupling, in r²SCAN's locally collinear form", "known_error": "On oxides and halides that come out as metals without a U in our tests, it told rightly whether a magnet has a net moment or is an antiferromagnet in 25 of 44, and gave moments to 32 of 38 that have no magnetic order. Its competing phases and elements may have used any of our builds. Put on one zero, their energies agreed within 0.13 meV per atom in nine of ten, but about one magnetic run in fifty ended in another state."}, "notes": ["The moments are spins alone, and a site's is that within a sphere whose radius is about 0.4 of its atom's shortest bond.", "A label such as Cl1 counts that element's sites, in the structure's order.", "The values with spin–orbit coupling rest on a further run, with no atom moved and the spins started along c. All the others leave it out.", "Without a U, r²SCAN+rVV10 can turn an insulating oxide or halide with moments into a metal.", "r²SCAN+rVV10 can give a metal moments that are too large, or that the real one lacks, and can choose the wrong order."], "caution": "Some of these results are doubtful; see the notes after them.", "structure": {"cell": {"a": 5.994, "b": 7.283, "c": 6.63, "beta": 113.98}, "sites": [["Li", "1a", 0, 0, 0], ["Ag", "2k", 0, 0.2373, 0.5], ["Ir", "1b", 0, 0.5, 0], ["Cl", "2m", 0.2448, 0, 0.7695], ["Cl", "2n", 0.2154, 0.5, 0.7787], ["Cl", "4o", 0.2574, 0.2721, 0.2236]], "relaxed_in": "r²SCAN+rVV10", "starting_structure": "a calculated one from the Alexandria database"}, "values": {"magnetic_order": "antiferromagnetic", "kind_of_order_is_decided_in_this_method": false, "net_moment_μB_per_formula_unit": 0.0, "site_moments_μB": {"Ag": [0.23, -0.23], "Ir": [0.27, -0.27], "Cl1": [0.17, -0.17], "Cl2": [0.12, -0.12]}, "with_spin_orbit": {"sizes_of_spin_moments_μB": {"Ag": 0.21, "Ir": 0.17, "Cl": {"from": 0.02, "to": 0.15}}}, "without_it_on_the_same_k_points": {"sizes_of_spin_moments_μB": {"Ag": 0.24, "Ir": 0.27, "Cl": {"from": 0.02, "to": 0.18}}}, "list_of_orders": [{"order": "the ground state's order (spins opposed in none of the Ag–Ag pairs at 3.38 Å and all of the Ag–Ir pairs at 5.88 Å)", "energy_meV_per_magnetic_atom": -2.3}, {"order": "spins opposed in all of the Ag–Ag pairs at 3.38 Å and all of the Ag–Ir pairs at 5.88 Å (0.1 μB on Ag)", "energy_meV_per_magnetic_atom": -0.7}, {"order": "parallel spins (0.1 μB on Ag)", "energy_meV_per_magnetic_atom": 0}]}, "ground_state": {"method": "r²SCAN+rVV10", "program": "The DFT code, and the DFT code for spin–orbit coupling, in r²SCAN's locally collinear form", "energy_above_hull_meV_per_atom": 11}, "notes_on_the_results": {"notes": ["With spin–orbit coupling, Ir's spin density can point many ways within each atom, and r²SCAN has no unique form for that. The run with it takes the locally collinear form, which follows the spin's direction at each point. The gap and Ir's spin can depend strongly on that choice, and on the code. The projected form, which is the DFT code's default and takes only the spin along one axis, tends to give narrower gaps, and the multicollinear form wider ones. None is known to be the most accurate.", "The integral of the spin density's size, whatever its direction, is 1.55 μB per formula unit with the coupling and 1.72 without it.", "By their coarse meshes of k-points, the list's energies can be several meV off.", "The magnetic order is undecided, since the lowest states are too close to rank with confidence. One of them has a net moment of 1.3 μB per formula unit, and the values are for another. Spins are parallel out to 3.83 Å, and opposed in all of the Ag–Ir pairs at 5.87 Å and in all of the Ag–Ag pairs at 5.99 Å. The spins form alternating (100) layers, 5.5 Å apart.", "This is the lowest state found from 15 collinear starts. The list's distances and energies, per Ag or Ir atom, are from rougher runs with fewer k-points, on the structure relaxed from parallel spins. With the two compared states relaxed and with the full k-points, this state lies 3.7 meV per Ag or Ir atom below parallel spins. The list leaves out the state without moments, which lies at +1.9."]}}